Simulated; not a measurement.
{"formula": "LiNdTi2O6", "space_group": "Pmc2_1", "property": "orbital make-up of the electronic states", "method": {"name": "r²SCAN, with Löwdin's projections of the states", "program": "our DFT code", "known_error": "In our tests on 61 crystals, our DFT code and VASP agreed within 0.05 eV on a centre and 1 point on a share nine times in ten, but another choice of orbitals often changes a share by 10 to 60% of itself, and typically moves a centre by 0.1 eV, or by 0.3 for an early metal's d and 0.7 for a metal's p."}, "notes": ["Our DFT code projects the states on free atoms' orbitals, made orthogonal by Löwdin's method, and our own script averages over energy, so counts and shares are approximate.", "A shell's centre is the mean energy of the middle 80% of its filled states, over all its element's atoms, and its marks are the means around their 10% and 90% points. Its count includes its share of the bonds, so a formally empty shell has one too.", "What a shell has below the lowest energy that is counted, as in the 2s bands of N, O and F, is left out, so its count can be short.", "Energies are from the valence-band top, and states are counted down to −12 eV. A shell may have gaps between its marks, so its centre is a mean and needn't be a level. Weight in a distant band can pull a mark far out, and the centre too.", "The shares of the highest filled and the lowest empty state are means over any states that are degenerate with them. Those within 0.3 eV can differ, since a flatter band nearby can outweigh that state.", "The rest of the states lies in shells that aren't named, such as most elements' outer s, or in no orbital, as between the atoms. Most metals' empty p shells aren't projected on, so their neighbours' counts and shares take in part of that weight.", "The d shell of Nd is wide enough to take in part of the neighbours' states, so its weight in the filled states can be too high.", "The remaining notes are on the crystal's structure and ground state.", "Nd is calculated as trivalent, with its 4f electrons held in the core, so their moment and levels are left out. Its PAW file is pslibrary's, regenerated with an added f projector that was set by agreement with VASP.", "The gap in r²SCAN is usually too narrow, but the 4f levels that are left out, above all Pr's and Tb's, can really lie inside a wide gap, and make the real one narrower still."], "structure": {"cell": {"a": 7.62, "b": 5.329, "c": 5.54}, "sites": [["Li", "2a", 0, 0.2106, 0], ["Nd", "2b", 0.5, 0.2354, 0.0782], ["Ti", "4c", 0.2332, 0.2619, 0.6006], ["O", "2a", 0, 0.1521, 0.6319], ["O", "2b", 0.5, 0.3257, 0.647], ["O", "4c", 0.2135, 0.4439, 0.9342], ["O", "4c", 0.2976, 0.0398, 0.3548]], "relaxed_in": "r²SCAN", "starting_structure": "a calculated one from the Materials Project"}, "values": {"filled_shells": {"Nd 5d": {"electrons_per_atom": 1.2, "centre_eV": -2.49, "lower_mark_eV": -3.9, "upper_mark_eV": -0.7}, "Ti 3d": {"electrons_per_atom": 2.0, "centre_eV": -2.82, "lower_mark_eV": -3.9, "upper_mark_eV": -1.1}, "O 2p": {"electrons_per_atom": 4.9, "centre_eV": -1.91, "lower_mark_eV": -3.7, "upper_mark_eV": -0.4}}, "shares_within_0.3_eV_of_the_valence_band_top_percent": {"O 2p": 95, "Ti 3d": 2, "Nd 5d": 1, "the rest": 2}, "shares_within_0.3_eV_of_the_conduction_band_bottom_percent": {"Ti 3d": 88, "O 2p": 8, "Nd 5d": 2, "the rest": 2}, "shares_of_the_highest_filled_state_percent": {"O 2p": 96, "Ti 3d": 1, "the rest": 2}, "shares_of_the_lowest_empty_state_percent": {"Ti 3d": 92, "O 2p": 6, "Nd 5d": 1, "the rest": 1}}, "ground_state": {"method": "r²SCAN", "program": "our DFT code", "energy_above_hull_meV_per_atom": 13, "magnetic_order_without_4f_moments": "none"}, "run_times": {"this_property": ["Our DFT code, r²SCAN single point with density of states (20 atoms, 100 k-points, 880-point k-mesh for the density of states): 54 s on 16 vCPUs (AMD EPYC)."]}}